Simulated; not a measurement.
{"formula": "ZrSnSe4", "space_group": "P2/m", "property": "one free layer's structure and bands, and the energy to peel it off the crystal", "method": {"name": "r²SCAN+rVV10", "program": "dft", "known_error": "In our tests its exfoliation energies lay within the wide scatter of measurements for three crystals and 35% under the one measurement for a fourth, and of gapless layers only graphene has been compared, whose work function it put 0.3 eV too low."}, "notes": ["The layer's values leave out spin–orbit coupling.", "The shortest contact between the crystal's layers is Se–Se.", "The layer was relaxed with about 14 Å of vacuum between its images, keeping its symmetry, and wasn't tested for distortions or unstable vibrations. Its cell is converged to about 0.3% by its stress, with any steps made between relaxations in fixed cells.", "The space group and the ground state are the bulk crystal's, as are the sizes of the errors in the later notes, though their warnings about the method hold for the layer too."], "caution": "Some of these results are doubtful; see the notes after them.", "values": {"exfoliation_energy_meV_per_Å2": 17.8, "exfoliation_energy_meV_per_atom": 76, "layer_band_gap_eV": 0.0, "layer_states_at_fermi_level_per_eV_per_atom": 0.11, "layer_band_overlap_eV": 0.07, "layer_work_function_eV": 6.17, "layer_magnetic_order": "none", "layer_thickness_between_outermost_nuclei_Å": 3.16, "layer_strain_when_freed_percent": -0.3, "layer_spacing_in_the_crystal_Å": 6.17, "shortest_contact_between_layers_Å": 3.71}, "structure": {"free_layer": {"layer_group_in_its_standard_setting": "p2/m11", "cell": {"a": 3.788, "b": 6.674, "gamma": 90.0}, "columns": ["element", "x", "y", "height_Å"], "atoms": [["Zr", 0.0, 0.0, 0.0], ["Sn", 0.5, 0.5, 0.0], ["Se", 0.5, 0.1601, -1.582], ["Se", 0.0, 0.6632, -1.569], ["Se", 0.0, 0.3368, 1.569], ["Se", 0.5, 0.8399, 1.582]], "relaxed_in": "r²SCAN+rVV10"}, "bulk_crystal": {"cell": {"a": 6.172, "b": 3.798, "c": 6.692, "beta": 91.88}, "sites": [["Zr", "1a", 0, 0, 0], ["Sn", "1f", 0, 0.5, 0.5], ["Se", "2m", 0.2532, 0, 0.6712], ["Se", "2n", 0.2561, 0.5, 0.1664]], "relaxed_in": "r²SCAN+rVV10", "starting_structure": "a calculated one from the Alexandria database"}}, "ground_state": {"method": "r²SCAN+rVV10", "program": "dft", "energy_above_hull_meV_per_atom": 62, "magnetic_order": "none"}, "notes_on_the_results": {"notes": ["The layer's bands overlap only slightly, and the method makes gaps too narrow, so the real layer may have one."]}, "run_times": {"this_property": ["r²SCAN+rVV10 single point, 11 runs (6 atoms): from 7 s (135 k-points, spin-polarised, cell with vacuum) to 46 s (1,485 k-points) on 16 vCPUs, summing to 3.8 min.", "r²SCAN+rVV10 single point, 2 runs (6 atoms, 135 k-points, cell with vacuum): 29 to 30 s each on 4 vCPUs (Intel Xeon).", "r²SCAN+rVV10 relaxation in a fixed cell, 4 runs (6 atoms, 135 k-points, cell with vacuum): from 7 s (5 steps) to 16 s (4 steps) on 16 vCPUs, summing to 44 s.", "r²SCAN+rVV10 single point with band energies, 2 runs (6 atoms, 135 k-points, cell with vacuum): 6 s (bands at 36 k-points) and 16 s (bands at 162 k-points) on 16 vCPUs.", "Together these used 83 vCPU-minutes."]}}